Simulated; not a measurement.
{"step": "ZrBr4* + H* → ZrBr3* + HBr*", "face": "ZrSi₂(021)", "about": "Part of a network of reactions for the thermal atomic layer deposition of ZrSi2 on itself. The slab was cut from the crystal at rev-vdW-DF2's lattice (a = 3.698, b = 14.789, c = 3.674 Å), and is 8.9 Å thick, with its lowest 56% of atoms held and Si outermost. In rev-vdW-DF2 it had the lowest surface energy, by only 2.8%, of 36 endings of 9 low-index faces that aren't polar, each in its smallest cell, at chemical potentials midway between those of the film's equilibria with its two neighbouring solids. In rev-vdW-DF2's tests of this slab with Cl, CO and an adatom, a finer k-mesh than the energies' moved an energy of adsorption by up to 0.02 eV (1.3%), a wider cell (where the site was the same) by 0.03 eV (2.3%), and more held layers by 0.10 eV (7.1%), where the percentages are of those energies' mean size. By rev-vdW-DF2's static energies this ending would take up more Si even at the film's Si-poor limit, so a lone fragment here binds to a face that would probably be partly covered.", "method": "Plane-wave PAW DFT in our DFT code. rev-vdW-DF2 made the structures and vibrations, from starts that learned potentials proposed, and r²SCAN+rVV10, optB88-vdW and RPBE are single points on those structures. optB88-vdW is close kin to rev-vdW-DF2, so their agreement shows little, and RPBE has no dispersion, so it binds large fragments too weakly. A star marks what is adsorbed. Each fragment is alone in its cell on a clean face, where a film that grows is crowded and rough. Energies are electronic, with no zero-point energy unless they say so. The slab is Zr18Si36, with its lowest 30 atoms held, in a cell of 0.92 nm² by 25 Å, with a dipole correction. Its k-mesh is 2×2 shifted for structures and 3×3 for energies, which are extrapolated from a Gaussian smearing of 0.2 eV. Each energy had a search for lower electronic states. rev-vdW-DF2's also tested for a magnet, and the other methods have spin only where it found one. Wavenumbers are with the slab held still, so by the reduced mass the stretch of a bond to one of its atoms is too low, by up to about half where that atom is much the lighter. Reactants and products are each at their lowest found, and apart, from runs that aren't among those timed here. For a metal complex that any cycle doses, a whole silane, H2, O2, O3 and N2O, that is only among the forms in which it lands from the gas. Atoms count as bonded within 1.22 times the sum of their covalent radii plus 0.1 Å, and hollows of different stacking aren't told apart.", "search": "The learned potential PET-MAD began 36 scans and 80 guesses with the bonds half made, and refined the lowest, which it also tried at 24 other places. Another learned potential climbed from 32 copies of the lowest tops. DFT tried 2 of the lowest paths, and a lower one may exist. Moves between sites and conformers are taken to be faster than the step. One calculator jumped between all these structures, which is the likely cause of any warning on its trajectory's energy.", "known_errors": ["Against 15 barriers of small molecules on Ru, Rh, Ir and NiAl, derived from measurements (three are those of functionals that match molecular beams, one of them RPBE), the mean absolute error was 0.41 eV (46% of the mean size) in rev-vdW-DF2, 0.50 (55%) in r²SCAN+rVV10, 0.35 (39%) in optB88-vdW and 0.16 (18%) in RPBE. On average rev-vdW-DF2 put the 7 from the gas 0.56 eV (77%) too low, the 5 splittings on the surface 0.29 eV (31%) too low and the 3 recombinations 0.28 eV (22%) too high. In rev-vdW-DF2, 29 differences between them of over 0.2 eV (0.87 on average) were 58% off, and 86% had the right sign. So rev-vdW-DF2 missed our pass mark (0.2 eV and 25%, with differences under 50% off and 85% right in sign). RPBE met it. Trends between faces are barely tested. No measured case had a halogen, a precursor or a large ligand, or was on Mo or a silicide.", "In all 26 whole reactions that were checked against tabulated enthalpies (of metal halides, carbonyls and RuO₄), all four methods put the way from the gaseous precursor to the film too far uphill, by a mean 1.6 to 1.9 eV a molecule (47% to 57% of the mean size). Their spread doesn't show this error, and how it's shared among the steps is unknown.", "A random 162 steps were searched again on PET-MAD alone, about three times as hard and from another seed. In rev-vdW-DF2 its top was over 0.1 eV lower (about 14% of a typical barrier) in 24, and that much higher in 11. Only 10 of the lower ones were converged saddles that lead to the products, and those were at most 0.5 eV lower.", "As a test of the program alone, VASP made r²SCAN+rVV10 single points on the same structures for 1099 steps of smaller fragments without spin. Its barriers differed from our DFT code's by a mean 0.004 eV (0.6% of their mean size), and by at most 0.03."], "outcome": "On the lowest proposed path DFT couldn't converge this step's saddle, so the barrier is only an estimate, which may be too high or too low. The top is no stationary point: DFT relaxed it with its reacting coordinates held where PET-MAD's path was highest, and with springs on any other bond within the adsorbate that was about to part. Its distances from the slab were held too, as a first relaxation slid away from that point or was otherwise unsound. ", "reaction_energy_eV": {"rev-vdW-DF2": 1.15, "r²SCAN+rVV10": 1.28, "optB88-vdW": 1.23, "RPBE": 1.15, "range": "0.13 eV, 11% of their mean size (0.13 eV without RPBE)", "signs": "agree"}, "in_rev-vdW-DF2": {"apart": {"ZrBr4*": "Zr to 2 Si and 3 Zr; Br to 1 Zr (×3)", "H*": "H to 1 Si and 1 Zr", "ZrBr3*": "Zr to 3 Si and 3 Zr; Br to 1 Zr (×3)", "HBr*": "Br to 1 Zr"}, "at_the_top": {"bonds_to_the_slab_Å": {"Zr1–Si(s)": [2.61, 2.83], "Zr1–Zr(s)": [3.38, 3.77], "Br3–Zr(s)": [3.25], "Br4–Zr(s)": [2.92]}, "own_bonds_Å": {"Zr1–Br2": 2.54, "Zr1–Br4": 2.65, "Zr1–Br5": 2.54, "Br3–H6": 1.48}, "bader_charge_e": 0.02, "bader_charges_e": {"Zr1": 1.75, "Br2": -0.54, "Br3": -0.18, "Br4": -0.59, "Br5": -0.57, "H6": 0.15}, "work_function_eV": {"clean": 4.95, "with_it": 5.31}, "d_band_centre_of_the_bonded_atoms_when_clean_eV": 1.3, "largest_move_of_a_slab_atom_Å": 0.29, "wavenumbers_cm-1": "18i 15 24 32 45 47 51 54 68 79 107 143 193 245 260 320 432 1986", "structure_Å": "Zr1 0.00 0.00 1.93; Br2 1.47 1.34 3.50; Br3 -0.47 -5.29 1.98; Br4 1.83 -1.91 1.69; Br5 -2.23 0.30 3.09; H6 -0.82 -6.61 1.41; Zr(s) -1.74 0.91 -1.30; Zr(s) 1.24 -1.06 -1.03; Si(s) -1.38 -1.58 0.03; Si(s) 0.72 1.60 0.00; Zr(s) -0.87 -4.15 -1.04"}}, "run_times": ["a search for a fragment's poses with the learned potential PET-MAD (59 atoms): 761 s on 16 vCPUs (Intel Xeon).", "a search for a step's saddles with the learned potential PET-MAD (60 atoms): 3,076 s on 16 vCPUs (AMD EPYC).", "rev-vdW-DF2 search for a saddle and its ends in our DFT code, with the learned potential PET-MAD choosing the steps, 3 runs (60 atoms): 330 to 2,471 s each on 16 vCPUs (AMD EPYC, Intel Xeon).", "rev-vdW-DF2 relaxation of a slab in our DFT code (54 atoms): 18 s on 16 vCPUs (AMD EPYC).", "rev-vdW-DF2 single point on a slab in our DFT code, with a search for lower electronic states, 3 runs (54 to 60 atoms): 11 to 132 s each on 16 vCPUs (AMD EPYC).", "r²SCAN+rVV10 single point on a slab in our DFT code, with a search for lower electronic states, 2 runs (54 to 60 atoms): 105 to 108 s each on 16 vCPUs (Intel Xeon).", "optB88-vdW single point on a slab in our DFT code, with a search for lower electronic states, 2 runs (54 to 60 atoms): 37 to 50 s each on 16 vCPUs (Intel Xeon).", "RPBE single point on a slab in our DFT code, with a search for lower electronic states, 2 runs (54 to 60 atoms): 12 to 16 s each on 16 vCPUs (AMD EPYC).", "searches for saddles and their ends with a learned potential, and not DFT (60 atoms): 39 s on one shared H100.", "rev-vdW-DF2 relaxation of a held top in our DFT code, with the learned potential PET-MAD choosing the steps (60 atoms): 48 s on 16 vCPUs (AMD EPYC).", "rev-vdW-DF2 force constants of an adsorbate by finite differences in our DFT code (60 atoms): 433 s on 16 vCPUs (Intel Xeon)."]}